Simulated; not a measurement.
{"formula": "Cs3MgH5", "space_group": "I4/mcm", "property": "band gap", "method": {"name": "HSE06, without phonons or spin–orbit coupling, but for the values that name the coupling", "program": "dft", "known_error": "In our tests on 150 semiconductors to which it gave 1 to 4 eV, HSE06 missed the measured gap by 0.3 eV on average, and was up to about 1 eV too narrow in ionic ones."}, "values": {"band_gap_eV": 3.54, "gap_type": "direct", "valence_top_at": "Γ", "conduction_bottom_at": "Γ", "least_direct_gap_eV": 3.54, "band_gap_with_spin_orbit_eV": 3.54}, "structure": {"cell": {"a": 8.327, "c": 12.77}, "sites": [["Cs", "4a", 0, 0, 0.25], ["Cs", "8h", 0.1792, 0.6792, 0], ["Mg", "4b", 0, 0.5, 0.25], ["H", "4c", 0, 0, 0], ["H", "16l", 0.1256, 0.6256, 0.3373]], "relaxed_in": "r²SCAN", "starting_structure": "a measured one, of the deuterated compound, from the Crystallography Open Database"}, "ground_state": {"method": "r²SCAN", "program": "dft", "energy_above_hull_meV_per_atom": 0, "band_gap_eV": 2.97, "magnetic_order": "none"}, "notes_on_the_results": {"notes": ["Spin–orbit coupling doesn't change the gap in r²SCAN on this structure, and so is taken not to change HSE06's."]}, "run_times": {"this_property": ["HSE06 single point with band energies (18 atoms, 3×3×3 k-mesh, bands at 3 k-points): 20 s on 16 vCPUs (AMD EPYC).", "r²SCAN+SOC single point with band energies (18 atoms, 3×3×3 k-mesh, with a search for the band edges over many further k-points): 10 s on 16 vCPUs (AMD EPYC).", "Together these used 8.0 vCPU-minutes.", "Of these, the runs added for a study of the band edges with spin–orbit coupling (methods run: r²SCAN+SOC) used 2.7 vCPU-minutes.", "A calculation may also rest on runs that weren't added for it."]}}